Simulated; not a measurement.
{"formula": "Mg0.25Mn0.75Se", "space_group": "P6_3mc", "property": "random alloy", "of": {"alloy": "Mg1-xMnxSe", "x": 0.75}, "method": {"name": "r²SCAN+rVV10 on a special quasirandom cell of 64 atoms, at 0 K and without the entropy of mixing; the gap is HSE06's without spin–orbit coupling, from that cell's highest filled level to its lowest empty one", "program": "The DFT code, and icet 4.0 for the arrangement", "known_error": "In our tests on eight chalcogenides of divalent manganese, HSE06 missed the measured gap by 0.3 eV on average, and was about 1 eV too narrow in the one oxide."}, "notes": ["The gap is that of one small arrangement, whose outermost levels may lie on a few atoms, so it can differ in a larger cell.", "The cell's spins were started in the antiferromagnetic order that was found for MnSe. No other start was tried, so a lower state may exist, and a real alloy's spins may be disordered. The mixing energy is taken from each end member's own lowest state, which for MgSe has no moments.", "Without a U, r²SCAN's gap in a compound with moments on an open d shell can be several times too narrow, or missing.", "r²SCAN+rVV10 can choose the wrong magnetic order for an end member, or give one to a crystal that really has none.", "The distances are means over each shared site's 4 nearest atoms."], "structure": {"cell": {"a": 4.139, "c": 6.755}, "sites": [[{"Mg": 0.25, "Mn": 0.75}, "2b", "1/3", "2/3", 0], ["Se", "2b", "1/3", "2/3", 0.3755]], "relaxed_in": "r²SCAN+rVV10", "starting_structure": "one between the relaxed MgSe and MnSe, both begun in the structure of MgSe, which is a calculated one from the Materials Project"}, "values": {"band_gap_eV": 3.3, "mixing_energy_meV_per_atom": 5.6, "interaction_parameter_eV_per_shared_site": 0.06, "formation_energy_eV_per_atom": -1.035, "net_spin_moment_μB_per_atom": 0.0, "mean_sizes_of_spin_moments_in_atomic_spheres_μB": {"Mn": 4.26}, "density_g_per_cm3": 4.18, "volume_Å3_per_atom": 25.05, "volume_above_vegards_law_percent": 0.3, "mean_nearest_neighbour_distances_Å": {"Mg–Se": 2.56, "Mn–Se": 2.53}}, "ground_state": {"method": "r²SCAN+rVV10", "program": "dft", "energy_above_hull_meV_per_atom": 31}, "notes_on_the_results": {"notes": ["Among measured and predicted phases the hull is of MnSe (P6_3/mmc) and MgSe (Fm-3m), and lies 25 meV per atom below the end members in this structure, from which the mixing energy is taken.", "The search for the arrangement kept half of the Mn atoms on the sites of each direction of spin, as a random alloy has them on average.", "The structure is the supercell's average, in MgSe's symmetry, and the atoms lie up to 0.06 Å from its sites. A learned potential took the relaxation's first steps, and DFT finished it.", "The formation energy is relative to antiferromagnetic δ-Mn (lower in r²SCAN+rVV10 than its usual form), hcp Mg and trigonal Se."]}, "run_times": {"this_property": ["r²SCAN+rVV10 single point, 2 runs (4 atoms): 5 s (144 k-points, spin-polarised) and 19 s (486 k-points) on 4 vCPUs.", "r²SCAN+rVV10 single point (64 atoms, 3×3×3 k-mesh, spin-polarised): 20 min on 16 vCPUs (Intel Xeon).", "r²SCAN+rVV10 relaxation (4 atoms, 144 k-points, 4 steps): 5 s on 4 vCPUs (AMD EPYC).", "r²SCAN+rVV10 relaxation (64 atoms, 8 k-points, spin-polarised, 4 steps): 1.7 min on 16 vCPUs (Intel Xeon).", "r²SCAN+rVV10 single point with band energies, 2 runs (4 atoms, 144 k-points): 8 s (bands at 64 k-points) and 8 s (bands at 3 k-points) on 4 vCPUs.", "r²SCAN+rVV10 single point with band energies, 2 runs (64 atoms, 3×3×3 k-mesh, spin-polarised): 5.5 min (bands at 23 k-points) and 19 min (bands at 54 k-points) on 16 vCPUs (Intel Xeon).", "The learned potential PET-OMat, first guess at the structure, which DFT may not use (4 atoms): 10 s on 4 vCPUs (AMD EPYC).", "r²SCAN+rVV10 single point, 11 runs (spin-polarised): from 7 s (4 atoms, 144 k-points) to 20 s (8 atoms, 192 k-points) on 4 vCPUs (AMD EPYC), summing to 2.1 min.", "r²SCAN+rVV10 relaxation (4 atoms, 245 k-points, spin-polarised, 5 steps): 13 s on 4 vCPUs (AMD EPYC).", "r²SCAN+rVV10 relaxation (8 atoms, 48 k-points, spin-polarised, 5 steps): 10 s on 16 vCPUs (AMD EPYC).", "r²SCAN+rVV10 single point with band energies, 3 runs (8 atoms, 192 k-points, spin-polarised): from 11 s (bands at 19 k-points) to 15 s (bands at 78 k-points) on 16 vCPUs (AMD EPYC), summing to 37 s.", "The learned potential PET-OMat, relaxations of the shaken end members, with the choice of their supercell (64 atoms): 83 s on 4 vCPUs (AMD EPYC).", "icet and the learned potential PET-OMat, search for a special quasirandom structure, and its relaxation to start DFT from, 2 runs (64 atoms): 35 to 54 s each on 4 vCPUs (AMD EPYC).", "HSE06 single point with band energies (64 atoms, 4 k-points, bands at 3 k-points, spin-polarised): 21 min on 32 vCPUs (Intel Xeon).", "Together these used 24 vCPU-hours.", "Its runs, timed or not, include those on its pure end members."]}}